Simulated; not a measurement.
{"formula": "AuIrS2", "space_group": "R-3m", "property": "relaxed structure and formation energy", "method": {"name": "r²SCAN", "program": "dft", "known_error": "On compounds other than oxides and halides in our tests, it missed measured formation enthalpies by 0.06 eV per atom and volumes by 1.6% on average. Its competing phases and elements may have used any of our builds. Put on one zero, their energies agreed within 0.13 meV per atom in nine of ten, but about one magnetic run in fifty ended in another state."}, "notes": ["The values with spin–orbit coupling rest on a further run, with no atom moved. All the others leave it out.", "The hull is built from a list of measured and predicted phases of these elements, in the same method. Most of those were relaxed by a learned potential and then loosely by DFT, which in a few left the potential's cell as it was.", "In our tests the cohesive energies of 22 transition metals missed by 0.4 eV per atom on average, and a compound carries its elements' errors in proportion.", "The formation energy is relative to fcc Au, fcc Ir and orthorhombic S₈.", "Our list of phases has no other structure of this formula, so none was compared.", "The gap in r²SCAN is typically 20 to 30% too narrow, by our tests."], "values": {"formation_energy_eV_per_atom": -0.438, "energy_above_hull_meV_per_atom": 0, "cohesive_energy_eV_per_atom": 4.55, "band_gap_eV": 1.3, "gap_is_direct": false, "least_direct_gap_eV": 1.66, "density_g_per_cm3": 9.79, "volume_Å3_per_atom": 19.22, "magnetic_order": "none", "formation_energy_with_spin_orbit_eV_per_atom": -0.431, "band_gap_with_spin_orbit_eV": 1.31, "least_direct_gap_with_spin_orbit_eV": 1.66, "dimensions_of_bonding": 3, "is_polar": false, "nearest_neighbours_Å": {"Au–S": 2.3, "Ir–S": 2.37}, "neighbours": {"Au": "2 S at 2.30 Å (180° apart)", "Ir": "6 S at 2.37 Å [IrS₆ octahedron, angles 82 to 98°]", "S": "1 Au at 2.30 Å and 3 Ir at 2.37 Å"}, "shortest_distances_of_other_pairs_Å": {"Au–Au": 3.58, "Ir–Ir": 3.58}, "lowest_mixture_of_other_formulas": [{"formula": "IrS2", "space_group": "Pnma", "share_of_atoms": 0.75, "formation_energy_eV_per_atom": -0.52, "structure_is_from": "the Materials Project"}, {"formula": "Au", "share_of_atoms": 0.25}], "energy_above_that_mixture_meV_per_atom": -48}, "structure": {"cell": {"a": 3.581, "c": 20.761}, "sites": [["Au", "3a", 0, 0, 0], ["Ir", "3b", 0, 0, 0.5], ["S", "6c", 0, 0, 0.1109]], "relaxed_in": "r²SCAN", "before_relaxation": {"source": "a guess, made by putting other elements into a known structure and scaling its cell", "space_group": "P2_1/m", "cell": {"a": 6.207, "b": 3.58, "c": 7.377, "beta": 106.28}, "sites": [["Au", "2e", 0.2179, 0.25, 0.0014], ["Ir", "2e", 0.7497, 0.25, 0.4961], ["S", "2e", 0.1339, 0.25, 0.6643], ["S", "2e", 0.359, 0.25, 0.3387]]}}, "notes_on_the_results": {"notes": ["DFT reaches this structure both by itself and after a learned potential has taken the relaxation's first steps. No distortion of lower symmetry was looked for, except any that an order of spins or orbitals brings, so the crystal may be unstable against one.", "The crystal's relaxation began in space group P2_1/m with 8 atoms in the primitive cell, and ended within 0.03 Å of the higher symmetry of space group R-3m.", "Through its 6 S, Ir shares edges with 6 Ir. That count leaves out Au.", "The relaxed crystal is itself among the listed phases, one from OQMD.", "No moments survive from a start with parallel spins.", "The band gap is indirect, from a point near k = (0, 0.17, 1.32) to a point near k = (0, 0.31, 0.86). The least direct gap lies at a point near k = (0, 0.26, 1). Here k is in the reciprocal axes of the conventional cell."]}, "run_times": {"relaxation_and_ground_state": ["The learned potential PET-MAD, first guess at the structure, which DFT may not use (8 atoms): 34 s on 4 vCPUs (AMD EPYC).", "r²SCAN single point, 5 runs: from 5 s (4 atoms, 100 k-points) to 11 s (8 atoms, 60 k-points, spin-polarised) on 4 vCPUs (AMD EPYC), summing to 40 s.", "r²SCAN relaxation, 4 runs: from 6 s (4 atoms, 196 k-points, 2 steps) to 14 s (8 atoms, 72 k-points, 7 steps) on 4 vCPUs (AMD EPYC), summing to 40 s.", "r²SCAN relaxation (8 atoms, 240 k-points, 4 steps): 10 s on 16 vCPUs (AMD EPYC).", "r²SCAN single point with band energies, 3 runs (4 atoms, 196 k-points): from 6 s (bands at 61 k-points) to 7 s (bands at 57 k-points) on 4 vCPUs (AMD EPYC), summing to 20 s.", "r²SCAN+SOC single point with band energies (4 atoms, 100 k-points, bands at 13 k-points): 7 s on 4 vCPUs (AMD EPYC).", "Together these used 12 vCPU-minutes."]}}